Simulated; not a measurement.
{"formula": "C3H7ClN6", "space_group": "C2/m", "property": "orbital make-up of the electronic states", "method": {"name": "r²SCAN+rVV10, with Löwdin's projections of the states", "program": "our DFT code", "known_error": "In our tests on 61 crystals, our DFT code and VASP agreed within 0.05 eV on a centre and 1 point on a share nine times in ten, but another choice of orbitals often changes a share by 10 to 60% of itself, and typically moves a centre by 0.1 eV, or by 0.3 for an early metal's d and 0.7 for a metal's p."}, "notes": ["Our DFT code projects the states on free atoms' orbitals, made orthogonal by Löwdin's method, and our own script averages over energy, so counts and shares are approximate.", "A shell's centre is the mean energy of the middle 80% of its filled states, over all its element's atoms, and its marks are the means around their 10% and 90% points. Its count includes its share of the bonds, so a formally empty shell has one too.", "Energies are from the valence-band top, and states are counted down to −12 eV. A shell may have gaps between its marks, so its centre is a mean and needn't be a level. Weight in a distant band can pull a mark far out, and the centre too.", "The shares of the highest filled and the lowest empty state are means over any states that are degenerate with them. Those within 0.3 eV can differ, since a flatter band nearby can outweigh that state.", "The rest of the states lies in shells that aren't named, such as most elements' outer s, or in no orbital, as between the atoms.", "The remaining notes are on the crystal's structure and ground state.", "In a crystal of molecules, the gap in r²SCAN+rVV10 was typically 35 to 45% narrower than by G₀W₀ in our tests."], "caution": "Some of these results are doubtful; see the notes after them.", "values": {"filled_shells": {"C 2p": {"electrons_per_atom": 1.9, "centre_eV": -6.68, "lower_mark_eV": -10.5, "upper_mark_eV": -3.8}, "H 1s": {"electrons_per_atom": 0.5, "centre_eV": -7.51, "lower_mark_eV": -10.8, "upper_mark_eV": -5.3}, "N 2p": {"electrons_per_atom": 4.0, "centre_eV": -4.91, "lower_mark_eV": -10.3, "upper_mark_eV": -0.6}, "Cl 3p": {"electrons_per_atom": 5.7, "centre_eV": -0.67, "lower_mark_eV": -1.2, "upper_mark_eV": -0.3}}, "shares_within_0.3_eV_of_the_valence_band_top_percent": {"N 2p": 61, "Cl 3p": 38, "the rest": 1}, "shares_within_0.3_eV_of_the_conduction_band_bottom_percent": {"C 2p": 53, "N 2p": 38, "H 1s": 1, "the rest": 8}, "shares_of_the_highest_filled_state_percent": {"N 2p": 67, "Cl 3p": 32, "the rest": 1}, "shares_of_the_lowest_empty_state_percent": {"C 2p": 49, "N 2p": 38, "the rest": 12}}, "structure": {"cell": {"a": 12.207, "b": 17.001, "c": 8.387, "beta": 132.18}, "sites": [["C", "8j", 0.0214, 0.193, 0.2282], ["C", "8j", 0.0645, 0.3096, 0.7584], ["C", "8j", 0.1382, 0.3049, 0.263], ["H", "8j", 0.0727, 0.0867, 0.8114], ["H", "8j", 0.0644, 0.406, 0.3036], ["H", "8j", 0.0926, 0.0833, 0.2428], ["H", "8j", 0.1496, 0.4116, 0.7534], ["H", "8j", 0.1956, 0.1856, 0.7366], ["H", "8j", 0.232, 0.3252, 0.763], ["H", "8j", 0.2324, 0.4033, 0.2598], ["N", "8j", 0.0084, 0.1154, 0.207], ["N", "8j", 0.0412, 0.3477, 0.2582], ["N", "8j", 0.0771, 0.2319, 0.7765], ["N", "8j", 0.1308, 0.227, 0.2495], ["N", "8j", 0.1526, 0.352, 0.7537], ["N", "8j", 0.2392, 0.3439, 0.2807], ["Cl", "4i", 0.2612, 0, 0.9224], ["Cl", "4i", 0.3074, 0, 0.4601]], "relaxed_in": "r²SCAN+rVV10", "starting_structure": "a measured one from the Crystallography Open Database"}, "ground_state": {"method": "r²SCAN+rVV10", "program": "our DFT code", "energy_above_hull_meV_per_atom": 16, "magnetic_order": "none"}, "notes_on_the_results": {"notes": ["What a shell has below the lowest energy that is counted, as in the 2s bands of N, O and F, is left out, so its count can be short. That limit may run through a band here, so the marks and centres of C 2p, H 1s and N 2p may depend on it."]}, "run_times": {"this_property": ["Our DFT code, r²SCAN+rVV10 single point with density of states (68 atoms, 4×4×4 k-mesh, 8×8×8 k-mesh for the density of states): 4.5 min on 16 vCPUs (Intel Xeon)."]}}